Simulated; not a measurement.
{"formula": "Na2ZnH4", "space_group": "Pnma", "property": "electric field gradients and quadrupole couplings", "method": {"name": "r²SCAN", "program": "dft", "known_error": "In our tests on 74 crystals, 83 quadrupole couplings of various elements lay typically 10% from the measured ones, and within 25% four times in five, though small ones can be far off."}, "notes": ["The gradients are for atoms at rest. Vzz is the tensor's principal value of largest size. A coupling is the size of eQVzz/h, for the isotope's tabulated quadrupole moment Q (Stone, IAEA, INDC(NDS)-0833, 2021). A site's number counts its element's sites in the structure's order.", "Our tests had no ²H.", "The remaining notes are on the crystal's structure and ground state.", "The gap in r²SCAN is typically 20 to 30% too narrow, by our tests."], "structure": {"cell": {"a": 6.806, "b": 5.421, "c": 9.364}, "sites": [["Na", "4c", -0.0157, 0.25, 0.1925], ["Na", "4c", 0.3314, 0.25, 0.9247], ["Zn", "4c", 0.2833, 0.25, 0.6003], ["H", "4c", 0.01, 0.25, 0.9485], ["H", "4c", 0.142, 0.25, 0.458], ["H", "8d", 0.2378, 0.0062, 0.6966]], "relaxed_in": "r²SCAN", "starting_structure": "a guess, made by putting other elements into another crystal's structure, and relaxing or resizing it with learned potentials"}, "values": {"sites": {"Na1": {"Vzz_1e21_V_per_m2": -0.42, "asymmetry": 0.22, "Vzz_axis": "at 48° to the line to its nearest atom, an H", "isotope": "23Na", "quadrupole_coupling_size_MHz": 1.05, "highest_NQR_line_MHz": 0.528}, "Na2": {"Vzz_1e21_V_per_m2": -0.91, "asymmetry": 0.07, "Vzz_axis": "towards a neighbouring H", "isotope": "23Na", "quadrupole_coupling_size_MHz": 2.28, "highest_NQR_line_MHz": 1.14}, "Zn": {"Vzz_1e21_V_per_m2": -1.29, "asymmetry": 0.52, "isotope": "67Zn", "quadrupole_coupling_size_MHz": 3.8, "highest_NQR_line_MHz": 1.09}, "H1": {"Vzz_1e21_V_per_m2": 0.92, "asymmetry": 0.18, "isotope": "2H", "quadrupole_coupling_size_MHz": 0.064, "highest_NQR_line_MHz": 0.05}, "H2": {"Vzz_1e21_V_per_m2": 0.68, "asymmetry": 0.1, "isotope": "2H", "quadrupole_coupling_size_MHz": 0.047, "highest_NQR_line_MHz": 0.037}, "H3": {"Vzz_1e21_V_per_m2": 0.79, "asymmetry": 0.09, "isotope": "2H", "quadrupole_coupling_size_MHz": 0.054, "highest_NQR_line_MHz": 0.042}}}, "ground_state": {"method": "r²SCAN", "program": "dft", "energy_above_hull_meV_per_atom": 0, "magnetic_order": "none"}, "run_times": {"this_property": ["r²SCAN single point with electric field gradients (28 atoms, 120 k-points): 10 s on 16 vCPUs (Intel Xeon)."]}}